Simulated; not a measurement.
{"formula": "NbCoRu2", "space_group": "Amm2", "property": "magnetocrystalline anisotropy and orbital moments", "method": {"name": "r²SCAN with spin–orbit coupling, in the projected form, by second variation, summed by tetrahedra, without the spins' canting", "program": "dft", "known_error": "On 20 ferromagnetic metals in our tests, given their measured structures and orders, it had the measured easy direction for 16 and the anisotropy constant within a factor of two for 10, but another order can reverse its sign. r²SCAN has no unique form for spins that can tilt. On 60 random magnets with small cells, in the DFT code but with smearing, older PAW data and coarser k-meshes, the spin–orbit part in its multicollinear form, which we trust less, differed from the projected form's by a median of 21%, and had the other sign for 6."}, "notes": ["The anisotropy is for 0 K, and includes the dipolar energy. We haven't tested the orbital moments against measurements.", "An element's sites are numbered as they come in the structure.", "The remaining notes are on the crystal's structure and ground state.", "r²SCAN puts the magnetic metals Cr, Fe and Co too low in energy beside many of their compounds, so one that has been made can seem unstable, most of all where that element is among its competing phases.", "r²SCAN can give a metal moments that are too large, or that the real one lacks, and can choose the wrong order."], "values": {"anisotropy_constant_MJ_per_m3": 0.44, "anisotropy_energy_meV_per_magnetic_atom": 0.15, "easy_axis": "b", "hard_axis": "a", "direction_is_clear_of_the_k_point_error": true, "orbital_moments_μB": {"spins along b": {"Co": 0.079, "Ru3": 0.018}, "spins along c": {"Co": 0.076, "Ru3": 0.013}}}, "structure": {"cell": {"a": 4.328, "b": 5.493, "c": 9.363}, "sites": [["Nb", "2a", 0, 0, 0], ["Nb", "2b", 0.5, 0, 0.3272], ["Co", "4d", 0, 0.241, 0.7536], ["Ru", "2a", 0, 0, 0.5019], ["Ru", "2b", 0.5, 0, 0.8256], ["Ru", "4e", 0.5, 0.2453, 0.5845]], "relaxed_in": "r²SCAN", "starting_structure": "a calculated one, made by putting other elements into a structure from the Materials Project or the Crystallography Open Database and relaxing it with the learned potential PET-OMat"}, "ground_state": {"method": "r²SCAN", "program": "dft", "energy_above_hull_meV_per_atom": 112, "magnetic_order": "antiferromagnetic"}, "notes_on_the_results": {"notes": ["In the calculated order, spins are opposed in all of the Co–Co pairs at 2.65 Å and in all at 2.84 Å. The real crystal's pattern can be another.", "Spin–orbit coupling is added to the collinear state by second variation. In r²SCAN the spin moments within atomic spheres are Co ±1.56, Ru3 ±0.15 μB.", "The easiest direction is b. Spins along c cost 0.153 meV per magnetic atom more, and along a, the hardest, 0.169. The barrier between the first two is K = 0.44 MJ/m³, to within about 0.05 from the k-points and how they are summed.", "In meV per magnetic atom, the energy along c less that along b is made of +0.163 from spin–orbit coupling in second variation with smearing, +0.005 from removing the smearing and −0.015 from the dipolar fields between the atoms (without a sample's shape). Half the change in each element's spin–orbit energy is Nb +0.034, Co +0.156, Ru −0.040. That splits what two elements cause together equally between them, and would add up to the first part if second order were exact.", "Orbital moments are means over a site's atoms, projected on orthogonalised (Löwdin) atomic orbitals, in second variation, and positive where parallel to the atom's spin.", "The dipolar part is summed over the spin density of the run without spin–orbit coupling. It leaves out each atom's field on itself, taking an atom to be all the points that lie nearest to it. With touching spheres as the atoms, it would be −0.014 meV per magnetic atom, in place of −0.015.", "In its projected form, r²SCAN sees the spin density only along the direction that is being tested, so a tilt of the spins away from that direction has no exchange field. Symmetry lets the spins cant when they lie along some of these directions. The projected form leaves out the energy of that canting, which can exceed the whole anisotropy, and reverse its sign.", "The finest k-mesh has 1,728 points. The directions' energies are summed on it by tetrahedra, which have no smearing but converge more slowly with the k-mesh. The density, the spin and orbital moments and the elements' shares have a Gaussian smearing of 0.1 eV. The PAW data and the cutoff, of 561 eV, are the defaults of the DFT code."]}, "run_times": {"this_property": ["r²SCAN single point (16 atoms, 216 k-points, spin-polarised): 87 s on 8 vCPUs (Intel Xeon).", "NumPy and SciPy, dipolar sum over the spin density: 7 s on 8 vCPUs (Intel Xeon).", "r²SCAN single point with force-theorem magnetic anisotropy, continued from the converged state (16 atoms, 216 k-points, 1,728-point k-mesh for the non-self-consistent bands, spin-polarised): 13 min on 8 vCPUs (Intel Xeon).", "Together these used 1.9 vCPU-hours."]}}